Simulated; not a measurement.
{"title": "The residual resistivity of W (bcc) with C between the sites, 3.0 for each 100 of all its sites", "composition, at.%": {"W": 97.1, "C": 2.9}, "the perfect crystal": "W (bcc), Im-3m (229)", "series": ["The residual resistivity of W (bcc) with C between the sites", "The residual resistivity of W (bcc) with defects, about 3 for each 100 of all the crystal's sites", "The residual resistivity of conductors with C between the sites, about 3 for each 100 of all the crystal's sites"], "method": "The Kubo–Greenwood formula, summed by our own script on the levels and velocities of plane-wave PAW DFT in VASP 6.6.1, in r²SCAN, PBEsol and LDA, all on structures that PBEsol relaxed at 520 eV on 2×2×2 k-points. Each method has one self-consistent run on each cell, on 8 other inequivalent k-points, at 400 eV, with a Gaussian smearing of 0.1 eV and the PBE PAW datasets C and W. The runs have no spin, and no moments were tried. A periodic cell conducts perfectly by itself, so each one's conductivity, as a mean over directions, was summed with an added scattering rate η of 0.1 to 0.5 eV (a Lorentzian's half width), and fitted to 1/(ρ + aη) + cη. The result is the cells' mean ρ, and the extrapolation is our own. The atoms are at rest, so it leaves out phonons, as well as grain boundaries, surfaces, spin–orbit coupling and localisation beyond the cell.", "structures found by": "Three supercells of different shapes each had 200 W sites. In each, 6 C atoms were put at random, but at least 2.45 Å apart, on images of one place. That place is the lowest that the learned potential PET-MAD found for a lone one, by relaxing it from 3 holes and points between neighbours. Each cell was shaken and relaxed on PET-MAD, and PBEsol then relaxed its atoms and its cell. The disorder is frozen in, and wasn't annealed. We didn't calculate whether the crystal would hold so much, or would hold it in this form, so a real film may instead have other defects, clusters or a second phase.", "our tests": "We compared about 680 of our results with about 3 defects for each 100 sites, in PBEsol, with the dilute limit by another method and program, which they needn't match exactly. In hosts with ample carriers, about 530 defects with no spin gave a median of 0.99 times that limit, with four fifths between 0.78 and 1.22 times, and all between 0.3 and 2.5. Another 70 weak scatterers, whose limit is under 5 µΩ·cm, gave 0.8 to 2.3 times, and 34 that were run with spin 0.2 to 1.9. In semimetals and other hosts with few carriers, 46 gave 0.1 to 3.3 times. That leaves out the cases that we call unresolved and ten whose guests lay in another place, and no larger amount was compared. The functionals share these errors, so their spread is no bound on them.", "lab check": "This method narrowly passed its lab check on crystals. r²SCAN (or PBEsol, for three with moments) was off by a factor of 1.32 on average, where our limit for passing is 1.35, against the measured residual resistivities of 21 crystals with 2 to 26% of vacancies or solutes. It gave 0.6 to 1.3 times the measured value, but 3.5 times for one nitride whose perfect crystal is unstable. It put in the right order all ten pairs that differ only in amount, and whose measured values differ by over 20%. None had interstitials or exchanged atoms, and none was of NiAl, TiN, Ru, Mo, Rh or Ir.", "doubts": ["Spin–orbit coupling, which these values lack, raised the resistivity of a lone defect of their sort by 19% in our other runs."], "results": {"r²SCAN": {"the residual resistivity, in µΩ·cm": 21.2, "the same from each cell alone, µΩ·cm": [24.6, 20.4, 18.6], "the same from η of 0.2 to 0.6 eV, µΩ·cm": 23.2, "the same for the perfect crystal, which should give zero, µΩ·cm": 0.1, "states at the Fermi level, per eV and atom": 0.45, "the perfect crystal's states there": 0.4}, "PBEsol": {"the residual resistivity, in µΩ·cm": 19.7, "the same from each cell alone, µΩ·cm": [21.8, 19.3, 18.0], "the same from η of 0.2 to 0.6 eV, µΩ·cm": 21.5, "the same for the perfect crystal, which should give zero, µΩ·cm": 0.1, "states at the Fermi level, per eV and atom": 0.5, "the perfect crystal's states there": 0.44}, "LDA": {"the residual resistivity, in µΩ·cm": 18.7, "the same from each cell alone, µΩ·cm": [20.4, 18.7, 16.9], "the same from η of 0.2 to 0.6 eV, µΩ·cm": 20.3, "the same for the perfect crystal, which should give zero, µΩ·cm": 0.1, "states at the Fermi level, per eV and atom": 0.52, "the perfect crystal's states there": 0.45}}, "the methods' range, as % of their mean": 13, "the resistivity over the number of defects for each 100 of all the sites, µΩ·cm": {"r²SCAN": 7.1, "PBEsol": 6.6, "LDA": 6.2}, "each element's rough share of the states at the Fermi level within the atoms' spheres, in r²SCAN, %": {"W": 99, "C": 1}, "the relaxed cells, in PBEsol": {"density, g/cm³": 19.4, "the perfect crystal's density, g/cm³": 19.7, "swelling over the perfect crystal with as many sites, % by volume (unsure by 0.5 points or more)": 1.6, "a guest's mean number of host atoms within 1.25 times its distance from the second nearest": {"W": 6.0}, "the largest principal strain of any cell against the perfect crystal, at equal volumes, % (unsure by up to 2 points)": 0.7, "rms move of the atoms from their sites, Å": 0.11, "shortest and typical distance from an atom of the first element to the nearest of the second, Å": {"C–C": [3.68, 4.84], "C–W": [1.94, 1.95], "W–W": [2.53, 2.7]}}, "the first cell": {"vectors, Å": [[-3.142, -6.303, -12.726], [3.15, -12.595, 6.355], [-14.179, -1.57, 4.779]], "atoms, Å": [["C", -11.01, -7.85, 6.32], ["C", -7.86, -14.17, -6.36], ["C", -1.58, -15.75, 1.6], ["C", -11.01, -9.5, 3.03], ["C", -12.61, -15.75, -1.54], ["C", -6.26, -12.6, 4.77], ["W", -9.45, -18.91, -3.07], ["W", -7.83, -17.31, -4.68], ["W", -6.32, -15.71, -6.35], ["W", -6.29, -18.91, -3.15], ["W", -4.71, -17.33, -4.75], ["W", -3.15, -15.75, -6.34], ["W", -1.6, -14.2, -7.92], ["W", -1.57, -17.33, -4.75], ["W", -14.23, -14.12, -4.45], ["W", -12.62, -12.63, -6.39], ["W", -14.15, -17.29, -1.55], ["W", -12.57, -15.78, -3.49], ["W", -10.99, -14.14, -4.75], ["W", -9.41, -12.63, -6.37], ["W", -7.87, -11.03, -7.99], ["W", -6.29, -9.45, -9.57], ["W", -4.72, -7.87, -11.14], ["W", -12.6, -18.91, 0.05], ["W", -11.07, -17.31, -1.54], ["W", -9.47, -15.78, -3.12], ["W", -7.87, -14.18, -4.4], ["W", -6.32, -12.64, -6.37], ["W", -4.73, -11.04, -7.97], ["W", -3.15, -9.45, -9.56], ["W", -7.89, -17.34, -1.54], ["W", -6.26, -15.78, -3.11], ["W", -4.72, -14.19, -4.74], ["W", -3.16, -12.62, -6.35], ["W", -1.61, -11.0, -7.91], ["W", -4.71, -17.35, -1.57], ["W", -3.14, -15.77, -3.15], ["W", -1.59, -14.19, -4.72], ["W", -0.03, -15.79, -3.1], ["W", -15.75, -9.46, -6.36], ["W", -14.18, -7.88, -7.92], ["W", -14.18, -11.02, -4.75], ["W", -12.61, -9.48, -6.35], ["W", -11.02, -7.9, -7.92], ["W", -14.16, -14.22, -1.5], ["W", -12.58, -12.57, -3.15], ["W", -11.02, -11.03, -4.77], ["W", -9.46, -9.49, -6.36], ["W", -7.88, -7.91, -7.96], ["W", -6.3, -6.32, -9.54], ["W", -12.6, -15.75, 0.41], ["W", -11.07, -14.21, -1.54], ["W", -9.48, -12.58, -3.13], ["W", -7.88, -11.04, -4.76], ["W", -6.32, -9.5, -6.38], ["W", -4.73, -7.91, -7.97], ["W", -3.15, -6.32, -9.54], ["W", -11.0, -17.36, 1.68], ["W", -9.46, -15.77, 0.06], ["W", -7.89, -14.2, -1.5], ["W", -6.27, -12.58, -3.16], ["W", -4.74, -11.06, -4.79], ["W", -3.17, -9.47, -6.37], ["W", -1.57, -7.89, -7.96], ["W", -7.87, -17.34, 1.61], ["W", -6.28, -15.77, 0.01], ["W", -4.71, -14.19, -1.58], ["W", -3.15, -12.61, -3.18], ["W", -1.59, -11.05, -4.78], ["W", -3.1, -15.78, 0.04], ["W", -1.58, -14.16, -1.56], ["W", -0.03, -12.57, -3.11], ["W", -0.04, -15.75, 0.05], ["W", -14.17, -7.9, -4.75], ["W", -12.61, -6.32, -6.31], ["W", -14.18, -11.04, -1.58], ["W", -12.61, -9.46, -3.17], ["W", -11.03, -7.89, -4.76], ["W", -9.46, -6.33, -6.34], ["W", -12.61, -12.6, 0.03], ["W", -11.04, -11.02, -1.57], ["W", -9.47, -9.45, -3.19], ["W", -7.89, -7.92, -4.78], ["W", -6.33, -6.38, -6.39], ["W", -4.73, -4.78, -7.94], ["W", -12.59, -15.73, 3.29], ["W", -11.0, -14.13, 1.66], ["W", -9.46, -12.61, -0.01], ["W", -7.88, -11.03, -1.61], ["W", -6.32, -9.47, -3.2], ["W", -4.74, -7.97, -4.79], ["W", -3.13, -6.36, -6.4], ["W", -9.43, -15.74, 3.22], ["W", -7.88, -14.21, 1.57], ["W", -6.29, -12.61, -0.1], ["W", -4.72, -11.01, -1.63], ["W", -3.16, -9.46, -3.2], ["W", -1.6, -7.9, -4.8], ["W", -6.28, -15.75, 3.16], ["W", -4.68, -14.18, 1.54], ["W", -3.16, -12.55, -0.05], ["W", -1.59, -11.0, -1.6], ["W", -0.05, -9.48, -3.23], ["W", -1.56, -13.8, 1.59], ["W", 0.04, -12.53, -0.01], ["W", 1.58, -14.12, 1.61], ["W", -15.75, -6.31, -3.14], ["W", -14.18, -7.88, -1.6], ["W", -12.6, -6.31, -3.15], ["W", -12.64, -9.45, -0.02], ["W", -11.03, -7.87, -1.6], ["W", -9.46, -6.3, -3.18], ["W", -7.87, -4.77, -4.77], ["W", -12.6, -12.57, 3.19], ["W", -11.02, -11.0, 1.58], ["W", -9.44, -9.44, -0.04], ["W", -7.9, -7.87, -1.62], ["W", -6.34, -6.34, -3.17], ["W", -4.73, -5.1, -4.78], ["W", -10.99, -14.13, 4.79], ["W", -9.39, -12.58, 3.16], ["W", -7.85, -11.03, 1.47], ["W", -6.29, -9.44, -0.06], ["W", -4.75, -7.88, -1.63], ["W", -3.14, -6.34, -3.17], ["W", -1.59, -4.73, -4.79], ["W", -9.45, -15.72, 6.37], ["W", -7.82, -14.13, 4.79], ["W", -6.27, -12.6, 2.81], ["W", -4.68, -10.98, 1.51], ["W", -3.14, -9.42, -0.03], ["W", -1.65, -7.86, -1.61], ["W", -4.74, -14.13, 4.77], ["W", -3.16, -12.54, 3.19], ["W", -1.55, -10.93, 1.59], ["W", -0.02, -9.44, 0.01], ["W", -1.59, -14.12, 4.77], ["W", 0.03, -12.53, 3.22], ["W", -12.58, -12.54, 6.36], ["W", -14.19, -4.71, -1.56], ["W", -14.23, -7.83, 1.54], ["W", -12.61, -6.28, -0.01], ["W", -11.02, -4.7, -1.58], ["W", -12.97, -9.44, 3.14], ["W", -11.03, -7.89, 1.51], ["W", -9.45, -6.27, -0.02], ["W", -7.88, -4.7, -1.6], ["W", -6.26, -3.14, -3.21], ["W", -11.0, -10.98, 4.7], ["W", -9.06, -9.46, 3.14], ["W", -7.83, -7.83, 1.5], ["W", -6.3, -6.27, -0.05], ["W", -4.73, -4.73, -1.61], ["W", -3.19, -3.13, -3.22], ["W", -11.02, -14.14, 7.97], ["W", -9.44, -12.57, 6.37], ["W", -7.79, -11.07, 4.8], ["W", -6.23, -9.47, 3.08], ["W", -4.7, -7.84, 1.47], ["W", -3.15, -6.27, -0.03], ["W", -1.6, -4.69, -1.61], ["W", -7.89, -14.19, 8.01], ["W", -6.27, -12.59, 6.73], ["W", -4.75, -11.05, 4.77], ["W", -3.1, -9.45, 3.12], ["W", -1.56, -7.83, 1.57], ["W", -0.04, -6.25, -0.01], ["W", -3.14, -12.57, 6.4], ["W", -1.59, -10.99, 4.79], ["W", 0.01, -9.42, 3.19], ["W", 0.0, -12.58, 6.37], ["W", 1.58, -11.01, 4.79], ["W", -14.21, -4.69, 1.58], ["W", -12.65, -6.25, 3.13], ["W", -11.04, -4.72, 1.57], ["W", -9.45, -3.13, 0.02], ["W", -12.57, -9.38, 6.34], ["W", -11.02, -7.9, 4.36], ["W", -9.41, -6.26, 3.12], ["W", -7.87, -4.69, 1.56], ["W", -6.3, -3.13, -0.03], ["W", -11.05, -11.02, 7.92], ["W", -9.45, -9.38, 6.28], ["W", -7.81, -7.84, 4.74], ["W", -6.3, -6.26, 3.11], ["W", -4.72, -4.69, 1.55], ["W", -3.16, -3.12, -0.03], ["W", -1.58, -1.55, -1.58], ["W", -9.46, -12.6, 9.56], ["W", -7.86, -11.03, 7.97], ["W", -6.25, -9.39, 6.38], ["W", -4.72, -7.87, 4.41], ["W", -3.12, -6.26, 3.12], ["W", -1.56, -4.69, 1.57], ["W", -0.01, -3.12, -0.01], ["W", -1.58, -7.87, 4.75], ["W", 0.0, -6.28, 3.19], ["W", -12.62, -3.14, 3.19], ["W", -12.56, -6.31, 6.35], ["W", -11.03, -4.73, 4.74], ["W", -9.45, -3.15, 3.2], ["W", -7.84, -1.59, 1.65], ["W", -7.87, -4.72, 4.77], ["W", -6.29, -3.15, 3.18], ["W", -4.72, -1.57, 1.59], ["W", 0.01, -18.88, -6.35]]}, "run_times": ["relaxations with the learned potential PET-MAD, and not DFT, 5 runs (55 to 206 atoms): 24 to 38 s each on 4 vCPUs (AMD EPYC, Intel Xeon).", "PBEsol relaxation, in VASP, 4 runs (200 to 206 atoms): 1,546 to 4,422 s each on 32 vCPUs (AMD EPYC).", "r²SCAN single point with optical matrix elements, in VASP, 6 runs (200 to 206 atoms): 1,446 to 3,684 s each on 32 vCPUs (AMD EPYC, Intel Xeon).", "PBEsol single point with optical matrix elements, in VASP, 6 runs (200 to 206 atoms): 1,070 to 2,034 s each on 32 vCPUs (AMD EPYC, Intel Xeon).", "LDA single point with optical matrix elements, in VASP, 6 runs (200 to 206 atoms): 814 to 2,735 s each on 32 vCPUs (AMD EPYC, Intel Xeon)."]}